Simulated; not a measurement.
{"formula": "SrGa2O4", "space_group": "P2_1/c", "property": "point defect", "of": {"defect": "interstitial Ga"}, "method": {"name": "HSE06 supercell at one k-point, with the atoms relaxed from where r²SCAN left them after a search in PBEsol, and corrected for its size, with r²SCAN's changes of energy in a larger supercell of 224 atoms", "program": "VASP 6.6.1, with our DFT code for the band gap and the permittivities, and pydefect 0.10.1 for the correction", "known_error": "This sort of defect wasn't checked systematically, but donors' levels deeper than 0.1 eV were 0.3 eV from measured ones on average, and anion vacancies' 0.5 eV; those tests had no larger supercell and no relaxation in the hybrid."}, "notes": ["Charges from +3 to +1 were calculated, in a supercell of 112 atoms whose images lie 12.0 Å apart. There, at one mean-value k-point, away from Γ, VASP relaxed 66 defect structures with PBEsol, and then, with r²SCAN, the best at each charge that the defect held. A relaxation stops, often at its first step in the second functional, once it is predicted to gain under 4 meV more in the first or 8 meV in the second, and that gain is counted. One that runs out of steps may have up to 50 meV left. The size correction (after Kumagai and Oba) uses a static permittivity of 8.9 to 13.2 by axis.", "Each charge's spin was chosen at a k-point that splits degenerate levels, and in PBEsol unless another came close there, so a higher one may be the true one. Only its likeliest places were calculated, so a lower one may have been missed. Only the nearest neighbours are listed, so longer bonds may be left out.", "The remaining notes are on the crystal's structure and ground state.", "The gap in r²SCAN is typically 20 to 30% too narrow, by our tests."], "caution": "Some of these results are doubtful; see the notes after them.", "values": {"host_band_gap_eV": 4.57, "stable_charges": null, "transition_levels": [{"charges": "+3/+1", "above_valence_band_eV": 2.96, "below_conduction_band_eV": 1.61}, {"charges": "+1/0", "above_valence_band_eV": null, "below_conduction_band_eV": null}]}, "structure": {"cell": {"a": 8.119, "b": 10.752, "c": 12.002, "beta": 131.05}, "sites": [["Sr", "4e", 0.2035, 0.1532, 0.1994], ["Sr", "4e", 0.2208, 0.6089, 0.2256], ["Ga", "4e", 0.1683, 0.1144, 0.905], ["Ga", "4e", 0.2585, 0.6142, 0.9296], ["Ga", "4e", 0.3486, 0.1371, 0.5677], ["Ga", "4e", 0.4025, 0.6348, 0.593], ["O", "4e", 0.0829, 0.5353, 0.7498], ["O", "4e", 0.1056, 0.2413, 0.4542], ["O", "4e", 0.1852, 0.7164, 0.4163], ["O", "4e", 0.2449, 0.5197, 0.0524], ["O", "4e", 0.3165, 0.0266, 0.0794], ["O", "4e", 0.3144, 0.1165, 0.8355], ["O", "4e", 0.4524, 0.135, 0.472], ["O", "4e", 0.4637, 0.7176, 0.7516]], "relaxed_in": "r²SCAN", "starting_structure": "a calculated one from the Materials Project"}, "ground_state": {"method": "r²SCAN", "program": "our DFT code", "energy_above_hull_meV_per_atom": 0, "magnetic_order": "none"}, "notes_on_the_results": {"notes": ["VASP then relaxed the perfect cell and three of the defect's structures in HSE06, on the same lattice. The perfect cell's atoms moved by up to 0.02 Å, which gained 0.08 eV, and the defect's structures were given the same moves beforehand. The valence-band top is the perfect cell's highest level, moved by r²SCAN's step from its k-point to the true top. The gap of 4.57 eV is HSE06's by our DFT code on r²SCAN's structure, plus the 0.04 eV by which relaxing widened it at the cell's k-point.", "The study in r²SCAN has these doubts. No charge more negative than +1 was calculated. The defect may rearrange again to take more carriers, so which of those are stable isn't known. The hybrid started only from its structures, so a level beside a charge of 0 isn't settled here either.", "With r²SCAN, VASP also relaxed the states that are stable or nearly so in a larger supercell, of 224 atoms whose images lie 16.1 Å apart, and corrected them likewise. That changed their energies by −0.25 eV at +3, −0.08 eV at +2 and −0.01 eV at +1. HSE06 wasn't run in that cell, and its energies at those charges are given the same changes. A still larger cell might move a level by up to as much again, either way.", "As the Fermi level rises through the gap, the defect's charge seems to go from +3 to +1, then 0. (+3/+1) lies 2.96 eV above the valence-band top and 1.61 eV below the conduction-band bottom. It takes more than one electron at once (negative U), and there the charge +2 lies 0.48 eV higher. (+1/0) is shallow: no supercell had that charge, and a hydrogen-like model with a calculated band mass of 0.37 free-electron masses binds it by roughly 0.041 eV. No negative state was found to be stable in the gap.", "Counting from the valence-band top, the study from r²SCAN's energies, in HSE06's gap of 4.53 eV on r²SCAN's structure, has (+3/+1) at 2.88 eV; (+1/0) shallow, about 0.041 eV from the conduction-band bottom by a hydrogen-like model. Not all of that study's levels are settled.", "At a charge of +3, it has 5 O at 1.81 to 2.13 Å, and one O atom has moved 1.1 Å towards it. At a charge of +1, it has 3 O at 1.99 to 2.23 Å.", "The defect's own relaxation in HSE06 gained 0.19 eV at +3, 0.07 eV at +2 and 0.02 eV at +1.", "The following capture's numbers are only for information, and aren't settled, since one of its two states isn't counted as stable. At a charge of +1 the defect can capture a hole from the valence-band top, which frees 2.48 eV. The atoms then move, by 7.6 amu^½ Å in mass-weighted distance, and give 1.50 eV to phonons, so the emission peaks at 0.99 eV. Of that relaxation, 0.37 eV is the correction for the cell's size, mostly for the ions' polarisation beyond it. The motion and its forces are only those within the cell. By the forces that set off that motion, the phonons' mean energy is 50 meV, and so the Huang–Rhys factor is 30. That makes the band 0.64 eV wide at half its height in the cold, and 0.74 eV at 300 K. The two states' parabolas cross 0.16 eV up, which is the classical barrier to capture without light. Any error in HSE06's gap passes into these energies. This capture is at the level (+2/+1), 2.48 eV above the valence-band top and 2.08 eV below the conduction-band bottom. That isn't among the levels above, since the state at a charge of +2 misses being stable by 0.48 eV where it comes nearest. In that state, with one unpaired electron and 47% of the atoms' spin on one Ga, it has 3 O at 1.91 to 1.99 Å.", "At a charge of +3 at least one starting structure didn't settle, or rearranged the whole cell, and is left out. No run was made at a charge of 0, so a deeper state there isn't ruled out. No run was made at a negative charge, since the search stops where PBEsol shows no level of the defect's own for more electrons, so such a state isn't ruled out. No search was made for a distortion that traps its electron on the host's atoms, and one so light is taken to stay free.", "HSE06 often makes so wide a gap too narrow, by a few tenths of an eV or, in the widest, by over 2 eV, so levels may lie further from one edge or both than is given, and one just inside the true gap may be missed."]}, "run_times": {"this_property": ["Our DFT code, r²SCAN single point (56 atoms, 16 k-points): 11 s on 16 vCPUs (AMD EPYC).", "Our DFT code, HSE06 single point with band energies (56 atoms, 8 k-points, bands at 5 k-points): 5.8 min on 32 vCPUs (AMD EPYC).", "Our DFT code, r²SCAN single point with band energies (56 atoms, 36 k-points, bands at 4 k-points): 20 s on 16 vCPUs (AMD EPYC).", "Our DFT code, r²SCAN DFPT Γ-point phonons, permittivity and Born charges with their ground state (56 atoms, 16 k-points, further k-points of its own for the field's response): 9.4 min on 16 vCPUs (AMD EPYC).", "pydefect, finite-size charge corrections, 79 runs: 2 to 4 s each on 4 vCPUs, summing to 3.0 min.", "Its runs, timed or not, include those on the perfect crystal, and the semilocal search for the defect's structures."]}}